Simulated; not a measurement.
{"material": "amorphous Sb₂₉Ge₂₆Te₄₀Se₅", "family": "selector and phase-change alloys", "design": {"base": "Te", "second": "Se", "second_percent": 5, "third": "Sb", "third_percent": 29, "fourth": "Ge", "fourth_percent": 26}, "nominal_atomic_percent": {"Ge": 26.0, "Sb": 29.0, "Se": 5.0, "Te": 40.0}, "method": "One cell of this glass, which learned potentials quenched from the melt and DFT then relaxed. One cell's values scatter about the glass's. The melts were cooled under a load, which was chosen to bring six trial glasses near their measured densities. So fast a quench leaves more disorder than a real glass has, and the composition may really crystallise or unmix. VASP then calculated the cells in r²SCAN+rVV10 at one k-point, without spin. A cell counts as relaxed if no force is over 0.15 eV/Å. A learned potential proposes how the ions follow a strain or a field, and directions in which it slides are pinned. That can leave one cell's modulus a fifth too high. The moduli are Voigt's averages, an upper bound. Neighbours are counted within 0.4 Å of the sum of their covalent radii but not across four-membered rings, and their means are over the atoms. The mean bond length averages each kind of bond's median. The formation energy is from the elements' crystals and molecules, whose runs had their own cutoff and k-meshes, with no correction. The electrons' responses are plain r²SCAN's. The spectrum is of independent electrons on a finer mesh, with the empty bands raised by HSE06's shift. Tauc's line is fitted where α is 100,000 to 400,000 per cm. The index is at 1550 nm, from that spectrum alone. The index leaves out the defects' absorption, below the Tauc gap or under 0.25 eV in r²SCAN. A nearly gapless cell's index can be a fifth from the others'.", "check_against_measurements": {"summary": "Against measurements on chalcogenide films and glasses, this method's mean error, and its root-mean-square error in a change, were: density 3% low and 4% (32 cases, and 1 with no value); Young's modulus 14% low and 20% (32 cases); index 7% high and 11% (18 cases); dielectric constant κ 4% high and 24% (8 cases, and 2 with no value); Tauc gap 22% low and 29% (27 cases). Over amorphous materials of all sorts, they were 1% high and 2% for 50 bond lengths, and 1% high and 13% for 53 coordination numbers. Between like materials the Tauc gap did no better than predicting no change. There were too few cases to judge dielectric constant κ. No formation energy or thermal conductivity was compared.", "properties": {"density": {"bar": "met", "least_change_taken_as_resolved": "10%"}, "Young's modulus": {"bar": "missed, with an error in a change of 20%, against a bar of 13% and 44% for predicting no change", "least_change_taken_as_resolved": "22%"}, "refractive index": {"bar": "missed, with an error in a change of 11%, against a bar of 3.5% and 22% for predicting no change", "least_change_taken_as_resolved": "13%"}, "mean bond length": {"bar": "missed, with an error in a change of 2.7% among films, against a bar of 2% and 22% for predicting no change", "least_change_taken_as_resolved": "4%"}, "mean coordination number": {"bar": "missed, with an error in a change of 13% (15% among films), against a bar of 10% and 69% for predicting no change", "least_change_taken_as_resolved": "17%"}}, "failed": {"Tauc gap, between like materials": "an error in a change of 29%, against a bar of 9% and 24% for predicting no change"}}, "atoms_in_the_cell": {"Ge": 25, "Sb": 28, "Se": 5, "Te": 39}, "density_g_per_cm3": 5.675, "youngs_modulus_gpa": 30.328, "mean_coordination": 2.825, "mean_bond_length_angstrom": 2.745, "formation_energy_ev_per_atom": 0.042, "bulk_modulus_gpa": 22.011, "shear_modulus_gpa": 11.937, "failures": [], "structure_from_the_learned_potential": {"cubic_cell_side_angstrom": 14.46, "positions_angstrom": {"Ge": [[1.503, 1.158, 8.156], [1.142, 6.201, 1.775], [1.676, 12.235, 9.738], [1.125, 1.229, 4.508], [1.127, 8.605, 4.884], [7.602, 1.329, 5.642], [7.533, 5.947, 12.822], [4.945, 14.116, 7.262], [6.596, 12.029, 2.129], [3.018, 7.333, 5.951], [8.24, 4.344, 8.215], [9.255, 3.633, 0.99], [6.493, 3.283, 6.775], [3.161, 5.729, 0.415], [6.196, 11.944, 11.973], [1.525, 4.043, 2.957], [10.823, 12.954, 12.699], [13.236, 12.785, 7.714], [6.752, 0.007, 1.637], [13.434, 10.423, 2.076], [3.612, 13.614, 14.052], [7.119, 8.324, 4.214], [8.488, 8.44, 2.131], [4.577, 5.116, 5.995], [2.559, 11.246, 7.617]], "Sb": [[1.385, 10.888, 13.74], [1.687, 8.31, 9.409], [4.192, 8.726, 8.007], [9.067, 8.672, 12.174], [11.148, 0.975, 3.994], [13.488, 7.05, 4.41], [11.197, 11.253, 6.903], [10.894, 7.218, 1.732], [5.433, 5.614, 1.848], [10.897, 14.005, 1.452], [5.037, 11.377, 4.323], [13.428, 0.729, 10.701], [13.03, 9.376, 8.251], [13.702, 13.143, 1.811], [8.081, 13.56, 9.187], [0.196, 2.993, 13.394], [8.34, 7.04, 8.031], [1.497, 9.446, 2.347], [10.66, 4.116, 10.743], [7.756, 0.564, 13.665], [1.785, 6.298, 11.439], [2.838, 3.586, 7.98], [13.281, 1.016, 7.854], [3.828, 4.477, 10.604], [12.409, 6.791, 7.073], [12.537, 3.158, 2.588], [0.25, 10.717, 6.369], [9.129, 10.876, 8.89]], "Se": [[5.737, 14.4, 5.065], [10.071, 7.543, 6.134], [5.779, 12.286, 8.439], [13.763, 12.101, 10.073], [8.377, 12.501, 13.198]], "Te": [[7.822, 3.672, 10.75], [1.116, 6.092, 7.662], [2.286, 12.114, 2.795], [14.144, 13.081, 13.402], [13.477, 13.979, 4.745], [6.432, 3.872, 14.285], [2.293, 0.225, 10.481], [9.028, 10.992, 2.144], [2.491, 13.693, 6.482], [7.084, 5.956, 5.243], [4.607, 8.628, 3.514], [4.264, 0.569, 1.751], [14.003, 3.645, 10.653], [10.564, 0.497, 10.864], [5.334, 1.826, 8.658], [3.648, 7.569, 13.118], [10.484, 7.034, 10.126], [4.028, 3.608, 3.674], [5.281, 6.173, 8.843], [0.805, 1.672, 1.848], [9.401, 14.217, 6.729], [7.326, 10.275, 5.859], [6.765, 7.977, 0.267], [5.112, 11.331, 0.028], [0.028, 3.722, 5.111], [3.005, 3.403, 13.579], [11.991, 9.743, 14.403], [6.752, 9.363, 10.867], [8.025, 1.827, 3.087], [13.743, 5.386, 0.092], [2.984, 10.745, 11.406], [14.073, 8.876, 12.781], [5.311, 0.445, 12.315], [10.195, 4.836, 3.358], [11.83, 9.354, 3.885], [10.098, 5.604, 13.741], [11.44, 1.994, 0.098], [10.705, 3.488, 7.971], [10.905, 10.723, 11.069]]}}, "structure_relaxed_by_dft": {"cubic_cell_side_angstrom": 14.582, "positions_angstrom": {"Ge": [[1.447, 1.233, 8.342], [1.292, 6.313, 1.916], [1.696, 12.417, 9.927], [1.166, 1.191, 4.539], [1.091, 8.803, 5.007], [7.613, 1.305, 5.628], [7.653, 5.883, 12.848], [4.939, 14.286, 7.269], [6.642, 12.145, 2.106], [3.087, 7.364, 5.79], [8.335, 4.393, 8.259], [9.444, 3.696, 1.001], [6.568, 3.311, 6.778], [3.261, 5.807, 0.436], [6.238, 12.095, 12.065], [1.651, 4.084, 3.079], [10.868, 13.009, 12.734], [13.266, 12.836, 7.982], [6.862, 0.025, 1.624], [13.459, 10.536, 2.03], [3.736, 13.838, 14.03], [7.162, 8.46, 4.306], [8.52, 8.487, 2.202], [4.734, 5.117, 5.972], [2.619, 11.401, 7.824]], "Sb": [[1.393, 10.57, 13.825], [1.738, 8.265, 9.349], [4.275, 8.588, 7.963], [9.006, 8.717, 12.296], [11.309, 0.952, 4.022], [13.604, 7.158, 4.535], [11.285, 11.271, 7.073], [10.967, 7.275, 1.772], [5.647, 5.655, 1.747], [11.015, 14.177, 1.454], [5.006, 11.512, 4.274], [13.485, 0.802, 10.962], [13.155, 9.417, 8.461], [13.822, 13.258, 1.77], [8.082, 13.765, 9.097], [0.24, 3.077, 13.59], [8.41, 7.132, 8.155], [1.423, 9.608, 2.431], [10.749, 4.119, 10.798], [7.937, 0.54, 13.765], [1.788, 6.346, 11.47], [2.732, 3.681, 7.798], [13.342, 0.935, 8.103], [3.683, 4.403, 10.462], [12.44, 6.901, 7.165], [12.75, 3.169, 2.629], [0.246, 10.865, 6.628], [9.084, 11.008, 8.902]], "Se": [[5.693, 14.555, 5.049], [10.127, 7.94, 6.357], [5.805, 12.44, 8.441], [13.895, 12.152, 10.251], [8.439, 12.563, 13.346]], "Te": [[7.877, 3.696, 10.793], [0.969, 6.069, 7.656], [2.355, 12.261, 2.646], [14.447, 12.958, 13.549], [13.646, 14.068, 4.834], [6.531, 3.868, 14.293], [2.287, 0.306, 10.663], [9.059, 11.045, 2.078], [2.439, 13.854, 6.651], [7.232, 6.105, 5.351], [4.617, 8.676, 3.584], [4.344, 0.604, 1.655], [14.048, 3.642, 10.813], [10.614, 0.404, 10.878], [5.359, 1.874, 8.631], [3.717, 7.581, 13.119], [10.548, 7.089, 10.252], [4.154, 3.609, 3.766], [5.425, 6.292, 9.3], [0.889, 1.714, 1.868], [9.412, 14.215, 6.616], [7.292, 10.454, 5.909], [6.794, 8.027, 0.289], [5.107, 11.482, 0.004], [14.567, 3.628, 5.161], [3.012, 3.482, 13.755], [11.996, 9.885, 14.46], [6.73, 9.492, 11.014], [8.14, 1.88, 3.104], [13.95, 5.45, 0.327], [3.015, 10.786, 11.487], [13.972, 8.839, 12.792], [5.551, 0.517, 12.335], [10.406, 4.922, 3.391], [11.941, 9.406, 3.903], [10.231, 5.656, 13.845], [11.589, 2.011, 0.073], [10.81, 3.474, 8.042], [10.84, 10.765, 11.074]]}}, "run_times": ["melt and quench on a learned NEP in LAMMPS, and an anneal on PET-MAD-S 1.6, 6 runs (97 to 103 atoms): 900 to 1,346 s each on 4 vCPUs (AMD EPYC).", "r²SCAN+rVV10 relaxation in VASP, 6 runs (97 to 103 atoms): 828 to 1,877 s each on 16 vCPUs (AMD EPYC, Intel Xeon).", "r²SCAN response to a field in VASP, 2 runs (97 to 103 atoms): 2,304 to 3,425 s each on 16 vCPUs (AMD EPYC).", "r²SCAN+rVV10 force constants in VASP, 2 runs (97 to 103 atoms): 698 to 723 s each on 16 vCPUs (AMD EPYC).", "r²SCAN+rVV10 elastic constants in VASP, 6 runs (97 to 103 atoms): 764 to 1,810 s each on 16 vCPUs (AMD EPYC).", "HSE06 levels in VASP, 4 runs (97 to 103 atoms): 138 to 336 s each on 16 vCPUs (AMD EPYC).", "r²SCAN optical spectrum in VASP, 4 runs (97 to 103 atoms): 615 to 882 s each on 16 vCPUs (AMD EPYC).", "r²SCAN response to a field in VASP, with no result, 2 runs: 69 to 80 s each on 16 vCPUs (AMD EPYC)."]}